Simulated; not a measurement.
{"formula": "CdCoCl4", "space_group": "C2/m", "property": "orbital make-up of the electronic states", "method": {"name": "r²SCAN+U+rVV10 (U = 2.3 eV on Co), with Löwdin's projections of the states", "program": "our DFT code", "known_error": "In our tests on eleven compounds of Cr to Ni, VASP's U, which acts on other orbitals than our DFT code's, gave the d states 1 to 9 points more of the valence edge, in one made the lowest empty state another band's, and moved the d states' centre up by up to 0.4 eV and the anion's p down by up to 0.6 in the five where those were compared, while another choice of orbitals often changes a share by 10 to 60% of itself."}, "notes": ["Our DFT code projects the states on free atoms' orbitals, made orthogonal by Löwdin's method, and our own script averages over energy, so counts and shares are approximate.", "A shell's centre is the mean energy of the middle 80% of its filled states, over all its element's atoms, and its marks are the means around their 10% and 90% points. Its count includes its share of the bonds, so a formally empty shell has one too.", "In our tests against measurement (in arXiv:1505.05245 and arXiv:2007.11150), r²SCAN put the d states of Zn and Cd 1.6 to 3.2 eV too high.", "Energies are from the valence-band top, and states are counted down to −12 eV, or −17 for Cd 4d and Cl 3p. A shell may have gaps between its marks, so its centre is a mean and needn't be a level. Weight in a distant band can pull a mark far out, and the centre too.", "The U lowers the filled states of the shell that it acts on and raises the empty ones, so these figures depend on its size.", "The shares of the highest filled and the lowest empty state are means over any states that are degenerate with them. Those within 0.3 eV can differ, since a flatter band nearby can outweigh that state.", "The rest of the states lies in shells that aren't named, such as most elements' outer s, or in no orbital, as between the atoms. Most metals' empty p shells aren't projected on, so their neighbours' counts and shares take in part of that weight.", "The remaining notes are on the crystal's structure and ground state.", "In our tests on five chlorides and bromides, the gap in r²SCAN with a U was up to 1.5 eV too narrow.", "r²SCAN+U+rVV10 can choose the wrong magnetic order, or give one to a crystal that really has none."], "caution": "The crystal's structure or ground state is in some doubt; see the notes after the results.", "structure": {"cell": {"a": 13.16, "b": 3.682, "c": 6.455, "beta": 118.89}, "sites": [["Cd", "2a", 0, 0, 0], ["Co", "2d", 0, 0.5, 0.5], ["Cl", "4i", 0.1176, 0, 0.7665], ["Cl", "4i", 0.3788, 0, 0.6934]], "relaxed_in": "r²SCAN+U+rVV10 (U = 2.3 eV on Co)", "starting_structure": "a calculated one from the Alexandria database"}, "values": {"filled_shells": {"Cd 4d": {"electrons_per_atom": 10.0, "centre_eV": -6.67, "lower_mark_eV": -6.9, "upper_mark_eV": -6.0}, "Co 3d": {"electrons_per_atom": 7.2, "centre_eV": -2.79, "lower_mark_eV": -4.6, "upper_mark_eV": -0.4}, "Cl 3p": {"electrons_per_atom": 5.6, "centre_eV": -1.82, "lower_mark_eV": -3.8, "upper_mark_eV": -0.3}}, "shares_within_0.3_eV_of_the_valence_band_top_percent": {"Cl 3p": 80, "Co 3d": 18, "Cd 4d": 2, "the rest": 1}, "shares_within_0.3_eV_of_the_conduction_band_bottom_percent": {"Co 3d": 95, "Cl 3p": 2, "the rest": 3}, "shares_of_the_highest_filled_state_percent": {"Cl 3p": 74, "Co 3d": 21, "Cd 4d": 4}, "shares_of_the_lowest_empty_state_percent": {"Co 3d": 96, "Cl 3p": 2, "the rest": 2}}, "ground_state": {"method": "r²SCAN+U+rVV10", "program": "our DFT code", "energy_above_hull_meV_per_atom": 16, "magnetic_order": "antiferromagnetic"}, "notes_on_the_results": {"notes": ["The remaining notes are on the crystal's structure and ground state.", "The electrons with a U may settle in several states, and this is the lowest that a search found in this cell."]}, "run_times": {"this_property": ["Our DFT code, r²SCAN+U+rVV10 single point with density of states (12 atoms, 7×7×7 k-mesh, 16×16×16 k-mesh for the density of states, spin-polarised): 3.1 min on 16 vCPUs (Intel Xeon)."]}}